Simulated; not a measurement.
{"formula": "Li2B2O4(OH)4", "space_group": "P2_1/c", "property": "one free layer's structure and bands, and the energy to peel it off the crystal", "method": {"name": "r²SCAN+rVV10, with HSE06 for the gap that is marked so", "program": "dft", "known_error": "In our tests its exfoliation energies lay within the wide scatter of measurements for three crystals and 35% under the one measurement for a fourth, the gaps of 11 monolayers were on average a fifth narrower than tunnelling spectra give on a substrate (which itself narrows them), and the ionisation energies of three dichalcogenides were within 0.15 eV of the usual values on a substrate, so that with the narrow gaps their affinities came out 0.4 to 0.6 eV too large, while wide-gap BN's ionisation energy was 1.5 eV too small. Those tests were all without HSE06."}, "notes": ["The layers touch through hydrogen atoms and may be held by hydrogen bonds, which hold none of the crystals in our tests.", "The layer's values leave out spin–orbit coupling.", "The shortest contact between the crystal's layers is H–O.", "The layer was relaxed with about 14 Å of vacuum between its images, keeping its symmetry, and wasn't tested for distortions or unstable vibrations. Its cell is converged to about 0.3% by its stress, with any steps made between relaxations in fixed cells.", "The space group and the ground state are the bulk crystal's, as are the sizes of the errors in the later notes, though their warnings about the method hold for the layer too.", "The remaining notes are on the crystal's structure and ground state.", "The gap in r²SCAN+rVV10 is typically 20 to 30% too narrow, by our tests."], "caution": "Some of these results are doubtful; see the notes after them.", "structure": {"free_layer": {"layer_group_in_its_standard_setting": "p2_1/b11", "cell": {"a": 4.993, "b": 7.752, "gamma": 90.0}, "columns": ["element", "x", "y", "height_Å"], "atoms": [["Li", 0.0419, 0.3278, -0.617], ["Li", 0.5419, 0.1722, -0.617], ["Li", 0.4581, 0.8278, 0.617], ["Li", 0.9581, 0.6722, 0.617], ["H", 0.3459, 0.366, -2.703], ["H", 0.8459, 0.134, -2.703], ["H", 0.1802, 0.7829, -2.471], ["H", 0.6802, 0.7171, -2.471], ["H", 0.3198, 0.2829, 2.471], ["H", 0.8198, 0.2171, 2.471], ["H", 0.1541, 0.866, 2.703], ["H", 0.6541, 0.634, 2.703], ["B", 0.4853, 0.5373, -1.381], ["B", 0.9853, 0.9627, -1.381], ["B", 0.0147, 0.0372, 1.381], ["B", 0.5147, 0.4627, 1.381], ["O", 0.0128, 0.8476, -2.466], ["O", 0.5128, 0.6524, -2.466], ["O", 0.3587, 0.3721, -1.747], ["O", 0.8587, 0.1278, -1.747], ["O", 0.2484, 0.9971, -0.724], ["O", 0.7484, 0.5029, -0.724], ["O", 0.31, 0.6231, -0.355], ["O", 0.8101, 0.8769, -0.355], ["O", 0.19, 0.1231, 0.355], ["O", 0.6899, 0.3769, 0.355], ["O", 0.2516, 0.4971, 0.724], ["O", 0.7516, 0.0029, 0.724], ["O", 0.1413, 0.8721, 1.747], ["O", 0.6413, 0.6279, 1.747], ["O", 0.4872, 0.3476, 2.466], ["O", 0.9872, 0.1524, 2.466]], "relaxed_in": "r²SCAN+rVV10"}, "bulk_crystal": {"cell": {"a": 6.954, "b": 7.775, "c": 4.987, "beta": 98.92}, "sites": [["Li", "4e", 0.0971, 0.1744, 0.0623], ["H", "4e", 0.3439, 0.7207, 0.2603], ["H", "4e", 0.3963, 0.1339, 0.4149], ["B", "4e", 0.2004, 0.5332, 0.0287], ["O", "4e", 0.0528, 0.6235, 0.8231], ["O", "4e", 0.1046, -0.0006, 0.7719], ["O", "4e", 0.2557, 0.127, 0.415], ["O", "4e", 0.3565, 0.6537, 0.0985]], "relaxed_in": "r²SCAN+rVV10", "starting_structure": "a measured one from the Crystallography Open Database"}}, "values": {"exfoliation_energy_meV_per_Å2": 38.2, "exfoliation_energy_meV_per_atom": 46, "layer_band_gap_eV": 4.55, "layer_gap_is_direct": true, "layer_valence_top_at": "Γ", "layer_conduction_bottom_at": "Γ", "layer_band_gap_hse06_eV": 6.08, "layer_ionisation_energy_eV": 6.38, "layer_electron_affinity_eV": 1.83, "layer_magnetic_order": "none", "layer_thickness_between_outermost_nuclei_Å": 5.41, "layer_strain_when_freed_percent": {"least": -0.3, "greatest": 0.1}, "layer_spacing_in_the_crystal_Å": 6.87, "shortest_contact_between_layers_Å": 1.74}, "ground_state": {"method": "r²SCAN+rVV10", "program": "dft", "energy_above_hull_meV_per_atom": 97, "magnetic_order": "none"}, "notes_on_the_results": {"notes": ["Where the edges lie is less sure than the gap, since other valleys may come close.", "In HSE06, by the DFT code, at the same positions and without spin–orbit coupling, the layer's gap is 6.08 eV, direct or nearly so. The crystal's gap in HSE06 is 6.09 eV."]}, "run_times": {"this_property": ["r²SCAN+rVV10 single point, 15 runs (32 atoms): from 6 s to 10 s (both of those: 60 k-points) on 16 vCPUs (AMD EPYC), summing to 1.9 min.", "r²SCAN+rVV10 relaxation in a fixed cell, 7 runs (32 atoms): from 9 s (15 k-points, cell with vacuum, 4 steps) to 15 s (60 k-points, 7 steps) on 16 vCPUs (AMD EPYC), summing to 86 s.", "r²SCAN+rVV10 single point with band energies, 2 runs (32 atoms, 15 k-points, cell with vacuum): 12 s (bands at 10 k-points) and 23 s (bands at 66 k-points) on 16 vCPUs (AMD EPYC).", "HSE06 single point (32 atoms, 8 k-points, cell with vacuum): 14 s on 32 vCPUs (AMD EPYC).", "HSE06 single point with band energies (32 atoms, 20 k-points, bands at 1 k-point): 15 s on 16 vCPUs (AMD EPYC).", "Together these used 74 vCPU-minutes."]}}